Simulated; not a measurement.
{"formula": "Ca2Pd9Sn3", "space_group": "Cmcm", "property": "Mössbauer parameters", "of": {"nucleus": "119Sn"}, "method": {"name": "r²SCAN", "program": "dft", "known_error": "In our tests its isomer shifts missed 27 measured ones by 0.12 mm/s on average, and its splittings were typically a quarter off, and too large for tin(II)."}, "notes": ["The parameters are for atoms at rest. Velocities are for the γ ray of 23.87 keV. The splitting has the sign of eQVzz, for the excited level's tabulated quadrupole moment Q of −132 mb (Stone, IAEA, INDC(NDS)-0833, 2021). A site's number counts its element's sites in the structure's order.", "The isomer shift is against CaSnO₃ or SnO₂, from the density at the nucleus by a straight line that is fitted to the measured shifts of 27 sites. How well it ranks similar crystals hasn't been tested.", "Spin–orbit coupling is left out, which can move the gradients at and beside Sn. In our tests it moved some heavy elements' by next to nothing, and Bi's in Bi₂Se₃ by over half.", "Where the asymmetry is near 1, the signs and Vzz's axis say little."], "values": {"sites": {"Sn1": {"isomer_shift_mm_per_s": 1.58, "quadrupole_splitting_mm_per_s": 1.11, "Vzz_1e21_V_per_m2": -13.0, "asymmetry": 0.4, "Vzz_axis": "at 26° to its shortest bond (to Pd)"}, "Sn2": {"isomer_shift_mm_per_s": 1.55, "quadrupole_splitting_mm_per_s": 0.34, "Vzz_1e21_V_per_m2": -3.63, "asymmetry": 0.96, "Vzz_axis": "along a"}}, "mean_isomer_shift_mm_per_s": 1.56}, "structure": {"cell": {"a": 13.865, "b": 8.005, "c": 9.252}, "sites": [["Ca", "8g", 0.1569, 0.1738, 0.25], ["Pd", "4c", 0, 0.8573, 0.25], ["Pd", "8f", 0, 0.3343, 0.0364], ["Pd", "8g", 0.0971, 0.552, 0.25], ["Pd", "16h", 0.1666, 0.1711, 0.5816], ["Sn", "4a", 0, 0, 0], ["Sn", "8e", 0.3211, 0, 0]], "relaxed_in": "r²SCAN", "starting_structure": "a guess, made by putting other elements into another crystal's structure, and relaxing or resizing it with learned potentials"}, "ground_state": {"method": "r²SCAN", "program": "dft", "energy_above_hull_meV_per_atom": 0, "magnetic_order": "none"}, "notes_on_the_results": {"notes": ["At Sn2, a coarser mesh of k-points changes the quadrupole splitting by 0.02 mm/s.", "By Löwdin's projections, Sn1's valence shell holds 1.35 s and 2.80 p electrons, of which the p orbital along the axis of Vzz holds 0.99 electrons, and the two across it 0.91 each on average; Sn2's valence shell holds 1.34 s and 2.80 p electrons, of which the p orbital along the axis of Vzz holds 0.96 electrons, and the two across it 0.92 each on average. These counts move charge from anions to cations, so they compare only between sites with like neighbours, and to about 0.03 electron. In our tests an imbalance of under 0.2 electron followed the gradient poorly. In a few test crystals an s electron was worth about +3.6 mm/s of shift, and a p electron −0.4."]}, "run_times": {"this_property": ["r²SCAN single point with electric field gradients, 2 runs (28 atoms): 34 s (90 k-points) and 65 s (192 k-points) on 16 vCPUs (Intel Xeon).", "r²SCAN single point (28 atoms, 180 k-points): 2.1 min on 16 vCPUs (Intel Xeon).", "Together these used 60 vCPU-minutes."]}}